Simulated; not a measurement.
{"material": "amorphous SiO₂/largely crystalline HfO₂ with an oxide layer of 50% Ce and 50% Mg", "family": "dipole layers between amorphous silica and largely crystalline hafnia", "design": {"dopant": "Ce", "codopant": "Mg", "share": 50}, "added_cations_1e14_per_cm2": {"Ce": 3.63, "Mg": 3.63}, "method": "Learned potentials made this structure. NEP89 quenched the two films, and PET-MAD relaxed them, and then, with every mass set to 25 u, melted the middle of the stack at 5000 K, held it at 3200 K for 4.5 ps, cooled it to 1400 K in 9 ps and then to 100 K, and relaxed it. r²SCAN at 500 eV (PAW, Γ point, dipole correction) then relaxed it for up to 12 steps, towards 0.12 eV/Å. Atoms tagged 0 stayed where the potentials put them, and those tagged 2 moved as one body. The undoped stacks' and crystalline oxides' values were calculated beforehand in the DFT code, with the same PAW files. A threshold shift is the vacuum step of a blank, which is the same stack with a layer of HfO₂, less this stack's.", "check_against_measurements": "This method missed its check: for six elements, differences between mean shifts were 0.32 V off, where 0.25 was allowed and predicting no change gives 0.44. That supports a large change's direction, and not its size. The other quantities are unchecked. No measured shift was compared for Ce.", "limits": "There is no silicon channel, gate metal or fixed charge, and the layer was put at the interface by hand. The potentials have no explicit long-range electrostatics. PET-MAD's energies favour large dipoles more than r²SCAN's do, so it probably exaggerates differences between layers. The slab's free faces can set its gap. The melt's height is fixed by an assumed volume for each oxide, which the added thickness mostly repeats.", "note": "This is one small glass. Its step scatters from glass to glass by 0.6 to 1.2 V, depending on the layer, so only the mean of many is a prediction. A state's shares are as the DFT code divides it among the atoms, and another division would give other shares.", "zero_of_the_shifts": "The blank only adds HfO₂ to HfO₂, which should shift nothing, yet its vacuum step lies 0.26 ± 0.05 V from that of the stack with no layer, for an unknown cause. So the zero of these shifts is unsure by about that much, and those from the blank were mostly more negative than the measured ones.", "threshold_shift_of_all_cells_V": {"mean": -0.422, "standard_error": 0.064, "cells": 125, "mean_from_the_stack_with_no_layer": -0.147}, "r2SCAN": {"vacuum_step_hafnia_less_silica_eV": -1.472, "slab_gap_eV": 1.486, "highest_filled_state_shares": {"O": 0.95, "Si": 0.0, "Hf": 0.03, "Ce": 0.01, "Mg": 0.01}, "lowest_empty_state_shares": {"O": 0.04, "Si": 0.0, "Hf": 0.01, "Ce": 0.95, "Mg": 0.0}, "threshold_shift_V": -0.188, "largest_force_left_eV_per_angstrom": 0.092, "dopants": {"Ce": {"effective_coordination_number": 4.07, "oxygen_bond_angstrom": 2.18, "share_of_its_oxygens_on_Si": 0.33, "share_of_its_oxygens_on_Hf": 0.67}, "Mg": {"effective_coordination_number": 4.46, "oxygen_bond_angstrom": 2.037, "share_of_its_oxygens_on_Si": 0.31, "share_of_its_oxygens_on_Hf": 0.75}}, "Si_O_Si_bridges": 42, "oxygens_on_one_Si": 12, "O_O_bonds": 0}, "structure_from_the_learned_potentials": {"cell_angstrom": [10.5, 10.5, 29.0], "elements": "O O O O O O Si O O O O Si O Si O O O O O O Si Si O O O Si O O Si Si O O Si O O O Si Si O O O Si O Si O Si O O O O O Si Si Si O O Si Si O Si O Si O Si O O O Si O O O Si O Hf Hf O O Hf O Hf Hf O O Hf O O Hf O O O O O Hf Hf Hf O O O O O O Hf O Hf O O O Hf O Hf O Hf Hf Hf O O Hf O O O O O O Hf O O O O O O O O Hf O O O Hf Hf O O Hf Hf O O Ce O O O O Mg Ce O Mg Mg O O O O Ce O Mg O O Ce", "tags": "01110010100100101010101110010100001011001011010001100111001001001101110112221122112222222111111122212222122211122111112121111222112112212122211111111111111111111111", "positions_angstrom": [[5.513, 0.102, 5.691], [1.537, 9.877, 11.012], [1.54, 4.884, 10.788], [5.971, 7.058, 10.566], [1.048, 9.253, 6.454], [4.401, 6.578, 8.579], [4.335, 3.531, 9.794], [0.268, 1.223, 5.649], [6.669, 3.789, 14.386], [9.171, 1.807, 7.636], [7.974, 6.078, 5.521], [5.881, 5.69, 11.465], [6.774, 4.021, 6.5], [9.333, 6.546, 8.263], [9.908, 0.755, 10.136], [2.059, 8.61, 8.768], [1.571, 7.332, 11.284], [5.366, 3.629, 8.581], [9.236, 6.6, 9.864], [2.837, 3.448, 9.141], [4.973, 7.753, 9.527], [8.251, 4.642, 6.3], [4.747, 4.709, 10.839], [10.028, 5.683, 12.122], [7.449, 5.126, 11.356], [6.03, 10.327, 8.705], [4.247, 4.987, 6.537], [6.421, 0.298, 10.188], [10.263, 1.562, 8.788], [2.208, 8.53, 10.396], [8.074, 7.434, 7.708], [4.642, 2.486, 6.282], [9.298, 1.867, 6.016], [9.106, 3.44, 5.578], [9.857, 8.252, 14.001], [2.879, 0.58, 6.19], [5.671, 1.237, 11.286], [7.08, 2.37, 13.687], [4.71, 0.629, 8.164], [7.489, 8.835, 5.595], [6.783, 7.276, 18.47], [4.408, 0.924, 6.574], [1.733, 5.594, 13.458], [8.694, 8.697, 12.973], [7.22, 0.104, 7.651], [9.56, 7.402, 15.353], [5.75, 8.758, 8.468], [9.016, 5.047, 7.689], [2.831, 7.26, 6.634], [9.412, 9.498, 11.786], [4.807, 0.288, 12.258], [1.318, 0.357, 6.57], [1.547, 7.996, 7.36], [1.575, 3.402, 10.183], [3.802, 3.202, 13.702], [1.902, 2.375, 11.372], [7.268, 7.373, 6.275], [4.265, 6.544, 6.957], [6.631, 2.194, 12.127], [5.257, 3.793, 6.969], [1.049, 0.831, 8.107], [8.714, 6.168, 11.336], [5.643, 7.14, 6.315], [7.098, 10.354, 6.039], [4.549, 2.141, 10.584], [3.85, 8.482, 10.487], [0.276, 7.023, 7.643], [0.088, 0.045, 11.436], [8.091, 7.35, 12.272], [0.255, 3.027, 9.328], [8.124, 0.929, 5.378], [1.156, 5.89, 11.985], [0.473, 4.101, 18.058], [0.396, 1.762, 23.192], [0.397, 7.017, 23.19], [5.649, 2.915, 23.613], [4.846, 3.568, 16.78], [7.573, 0.008, 15.929], [9.15, 8.166, 23.615], [9.148, 9.602, 22.086], [0.17, 0.282, 19.348], [3.664, 8.939, 18.153], [2.142, 8.164, 23.616], [7.396, 7.018, 23.195], [7.396, 0.512, 21.605], [3.896, 0.512, 21.603], [2.147, 4.351, 22.093], [5.647, 8.166, 23.623], [9.147, 5.724, 23.564], [1.778, 1.671, 15.107], [7.657, 4.313, 17.805], [2.084, 10.138, 19.96], [9.227, 2.898, 17.952], [1.863, 8.171, 17.176], [7.505, 5.544, 19.341], [7.497, 10.086, 17.906], [7.4, 3.239, 21.799], [3.897, 5.764, 21.608], [0.4, 5.755, 21.611], [10.336, 3.265, 15.8], [0.398, 3.229, 21.801], [3.896, 7.015, 23.195], [5.644, 0.474, 23.56], [2.146, 9.6, 22.085], [5.53, 6.04, 12.998], [0.397, 8.479, 21.792], [2.149, 5.722, 23.565], [5.648, 4.355, 22.089], [5.442, 1.746, 19.139], [10.212, 1.608, 14.589], [2.281, 4.516, 15.975], [5.646, 9.603, 22.091], [9.15, 4.353, 22.092], [8.64, 8.477, 18.314], [5.555, 9.737, 20.027], [9.17, 4.389, 19.975], [4.492, 3.416, 18.651], [9.463, 0.07, 15.405], [2.145, 2.911, 23.621], [3.397, 7.492, 15.956], [3.897, 3.238, 21.804], [9.299, 6.708, 19.06], [2.342, 4.759, 19.984], [3.978, 0.205, 19.365], [5.804, 9.252, 15.924], [9.146, 0.472, 23.559], [3.898, 8.486, 21.806], [0.396, 0.505, 21.607], [5.661, 4.653, 19.94], [9.006, 1.626, 19.436], [7.396, 5.765, 21.611], [8.526, 8.226, 16.298], [5.23, 7.572, 16.882], [9.147, 2.914, 23.618], [5.645, 5.724, 23.563], [5.861, 6.247, 15.617], [7.397, 1.768, 23.188], [0.444, 5.464, 19.451], [7.396, 8.486, 21.804], [2.145, 0.47, 23.557], [3.896, 1.764, 23.189], [1.692, 2.759, 16.818], [0.369, 1.493, 17.745], [8.682, 2.332, 13.609], [2.84, 1.448, 13.069], [6.42, 1.176, 14.608], [0.208, 9.241, 17.932], [4.33, 5.955, 18.032], [7.443, 9.368, 13.739], [0.501, 5.128, 15.108], [3.721, 6.767, 19.682], [9.025, 5.933, 14.944], [7.174, 5.69, 14.221], [7.192, 0.648, 19.585], [2.978, 2.069, 18.373], [0.514, 7.099, 16.049], [7.946, 1.924, 16.694], [1.673, 6.989, 18.718], [5.129, 9.274, 13.846], [3.369, 10.008, 14.21], [6.699, 3.386, 16.31], [0.456, 0.823, 12.815], [9.14, 9.574, 19.986], [3.954, 4.989, 14.768]]}, "structure_after_r2SCAN": {"cell_angstrom": [10.5, 10.5, 29.0], "elements": "O O O O O O Si O O O O Si O Si O O O O O O Si Si O O O Si O O Si Si O O Si O O O Si Si O O O Si O Si O Si O O O O O Si Si Si O O Si Si O Si O Si O Si O O O Si O O O Si O Hf Hf O O Hf O Hf Hf O O Hf O O Hf O O O O O Hf Hf Hf O O O O O O Hf O Hf O O O Hf O Hf O Hf Hf Hf O O Hf O O O O O O Hf O O O O O O O O Hf O O O Hf Hf O O Hf Hf O O Ce O O O O Mg Ce O Mg Mg O O O O Ce O Mg O O Ce", "tags": "01110010100100101010101110010100001011001011010001100111001001001101110112221122112222222111111122212222122211122111112121111222112112212122211111111111111111111111", "positions_angstrom": [[5.513, 0.102, 5.691], [1.556, 9.89, 10.974], [1.524, 4.948, 10.682], [5.971, 7.05, 10.558], [1.048, 9.253, 6.454], [4.401, 6.578, 8.579], [4.332, 3.512, 9.791], [0.268, 1.223, 5.649], [6.657, 3.665, 14.355], [9.171, 1.807, 7.636], [7.974, 6.078, 5.521], [5.878, 5.678, 11.448], [6.774, 4.021, 6.5], [9.333, 6.546, 8.263], [9.897, 0.742, 10.124], [2.059, 8.61, 8.768], [1.564, 7.354, 11.304], [5.366, 3.629, 8.581], [9.237, 6.582, 9.858], [2.837, 3.448, 9.141], [4.978, 7.75, 9.518], [8.251, 4.642, 6.3], [4.739, 4.692, 10.844], [10.028, 5.634, 12.091], [7.433, 5.087, 11.344], [6.03, 10.327, 8.705], [4.247, 4.987, 6.537], [6.432, 0.284, 10.182], [10.263, 1.562, 8.788], [2.212, 8.524, 10.388], [8.074, 7.434, 7.708], [4.642, 2.486, 6.282], [9.298, 1.867, 6.016], [9.106, 3.44, 5.578], [9.872, 8.12, 13.908], [2.879, 0.58, 6.19], [5.653, 1.21, 11.264], [7.068, 2.26, 13.645], [4.71, 0.629, 8.164], [7.489, 8.835, 5.595], [6.759, 7.065, 18.347], [4.408, 0.924, 6.574], [1.754, 5.521, 13.383], [8.704, 8.636, 12.915], [7.22, 0.104, 7.651], [9.56, 7.214, 15.216], [5.75, 8.758, 8.468], [9.016, 5.047, 7.689], [2.831, 7.26, 6.634], [9.432, 9.456, 11.748], [4.822, 0.236, 12.235], [1.318, 0.357, 6.57], [1.547, 7.996, 7.36], [1.568, 3.43, 10.171], [3.786, 3.126, 13.699], [1.883, 2.462, 11.41], [7.268, 7.373, 6.275], [4.265, 6.544, 6.957], [6.615, 2.172, 12.085], [5.257, 3.793, 6.969], [1.049, 0.831, 8.107], [8.711, 6.118, 11.313], [5.643, 7.14, 6.315], [7.098, 10.354, 6.039], [4.52, 2.112, 10.575], [3.855, 8.464, 10.5], [0.276, 7.023, 7.643], [0.09, 0.013, 11.397], [8.076, 7.326, 12.19], [0.251, 3.023, 9.328], [8.124, 0.929, 5.378], [1.148, 5.88, 11.936], [0.46, 3.875, 17.972], [0.38, 1.513, 23.051], [0.381, 6.768, 23.049], [5.633, 2.666, 23.472], [4.747, 3.368, 16.754], [7.515, -0.17, 15.781], [9.134, 7.918, 23.474], [9.131, 9.353, 21.945], [0.164, 0.042, 19.196], [3.66, 8.687, 17.989], [2.125, 7.916, 23.475], [7.38, 6.769, 23.054], [7.38, 0.264, 21.464], [3.88, 0.264, 21.462], [2.131, 4.102, 21.952], [5.631, 7.917, 23.482], [9.131, 5.475, 23.423], [1.781, 1.523, 15.035], [7.62, 4.103, 17.692], [2.076, 9.849, 19.82], [9.196, 2.676, 17.855], [1.837, 7.94, 17.034], [7.484, 5.322, 19.212], [7.427, 9.832, 17.758], [7.384, 2.99, 21.658], [3.88, 5.515, 21.467], [0.384, 5.507, 21.47], [10.312, 3.097, 15.727], [0.382, 2.981, 21.66], [3.88, 6.766, 23.054], [5.628, 0.226, 23.419], [2.129, 9.351, 21.944], [5.524, 6.067, 12.977], [0.38, 8.231, 21.651], [2.133, 5.474, 23.424], [5.632, 4.106, 21.948], [5.41, 1.523, 19.066], [10.189, 1.444, 14.547], [2.212, 4.367, 15.91], [5.63, 9.354, 21.95], [9.134, 4.104, 21.951], [8.605, 8.254, 18.166], [5.516, 9.48, 19.882], [9.144, 4.154, 19.837], [4.429, 3.178, 18.619], [9.418, -0.106, 15.312], [2.128, 2.663, 23.48], [3.401, 7.208, 15.81], [3.881, 2.989, 21.663], [9.271, 6.48, 18.912], [2.346, 4.535, 19.832], [3.954, -0.031, 19.245], [5.734, 9.054, 15.71], [9.129, 0.223, 23.418], [3.881, 8.237, 21.665], [0.38, 0.257, 21.466], [5.628, 4.443, 19.81], [8.99, 1.37, 19.307], [7.379, 5.516, 21.47], [8.503, 7.999, 16.161], [5.243, 7.44, 16.804], [9.131, 2.665, 23.477], [5.629, 5.475, 23.422], [5.833, 6.054, 15.588], [7.381, 1.52, 23.047], [0.403, 5.253, 19.323], [7.38, 8.238, 21.663], [2.129, 0.221, 23.416], [3.88, 1.516, 23.048], [1.688, 2.592, 16.752], [0.348, 1.287, 17.611], [8.668, 2.164, 13.563], [2.847, 1.385, 13.02], [6.378, 1.078, 14.55], [0.218, 9.02, 17.772], [4.309, 5.796, 17.915], [7.441, 9.296, 13.675], [0.466, 4.938, 14.985], [3.669, 6.545, 19.562], [9.016, 5.76, 14.791], [7.142, 5.536, 14.202], [7.168, 0.415, 19.44], [2.92, 1.829, 18.318], [0.503, 6.885, 15.919], [7.898, 1.716, 16.624], [1.65, 6.762, 18.582], [5.066, 9.001, 13.625], [3.336, 9.77, 14.023], [6.603, 3.157, 16.252], [0.48, 0.784, 12.766], [9.145, 9.322, 19.833], [3.889, 4.952, 14.76]]}, "run_times": ["melt and quench of 2 cells with the learned potential PET-MAD, 64 runs (164 atoms): 2,116 to 5,305 s each on 4 vCPUs (AMD EPYC, Intel Xeon).", "r²SCAN relaxation, 128 runs (164 atoms): 418 to 20,547 s each on 16 vCPUs (AMD EPYC, Intel Xeon).", "HSE06 single point, 4 runs (164 atoms): 503 to 865 s each on 16 vCPUs (AMD EPYC, Intel Xeon)."]}